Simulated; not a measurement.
{"formula": "C3H7N2NaO5", "space_group": "P2_12_12_1", "property": "spin–orbit splittings at the band edges", "method": {"name": "r²SCAN with spin–orbit coupling", "program": "dft", "known_error": "In our tests on 11 semiconductors with no atom heavier than tellurium, r²SCAN's split-off energies were typically 5% under the measured ones (in Carrier and Wei, arXiv:cond-mat/0403409), while its gaps are usually too narrow, and its spin splittings have had only one test against measurement (Sakano et al., arXiv:1205.3005)."}, "notes": ["The bands, and so the gap, were made self-consistent with spin–orbit coupling, with no atom moved.", "The remaining notes are on the crystal's structure and ground state.", "The gap in r²SCAN+rVV10 is typically 20 to 30% too narrow, by our tests."], "values": {"r²SCAN_gap_without_the_coupling_eV": 3.89, "r²SCAN_gap_with_the_coupling_eV": 3.89, "valence_top_at": "Γ", "conduction_bottom_at": "Γ", "valence_spin_splitting_meV": 0, "conduction_spin_splitting_meV": 0, "conduction_spin_splitting_coefficient_α_eV_Å": "under 0.05"}, "structure": {"cell": {"a": 5.304, "b": 8.932, "c": 13.445}, "sites": [["Na", "4a", 0.2457, 0.0435, 0.2626], ["C", "4a", 0.1361, 0.9457, 0.0097], ["C", "4a", 0.1494, 0.4551, 0.5022], ["C", "4a", 0.2291, 0.6158, 0.5216], ["O", "4a", 0.0366, 0.7754, 0.2653], ["O", "4a", 0.0541, 0.2179, 0.7579], ["O", "4a", 0.2248, 0.9767, 0.094], ["O", "4a", 0.2354, 0.0888, 0.4343], ["O", "4a", 0.2519, 0.428, 0.7354], ["N", "4a", 0.2258, 0.6012, 0.9108], ["N", "4a", 0.2431, 0.7107, 0.253], ["H", "4a", 0.0337, 0.5729, 0.9109], ["H", "4a", 0.069, 0.3808, 0.0353], ["H", "4a", 0.1334, 0.6595, 0.5871], ["H", "4a", 0.1828, 0.6862, 0.4577], ["H", "4a", 0.2098, 0.3844, 0.5637], ["H", "4a", 0.1958, 0.4453, 0.3482], ["H", "4a", 0.2413, 0.7162, 0.906]], "relaxed_in": "r²SCAN+rVV10", "starting_structure": "a measured one from the Crystallography Open Database"}, "ground_state": {"method": "r²SCAN+rVV10", "program": "dft", "energy_above_hull_meV_per_atom": 318, "magnetic_order": "none"}, "notes_on_the_results": {"notes": ["Without the coupling, neither edge is a threefold level that lies clear of the other bands, so no split-off energy is given.", "Spins at the valence edge: the band's two branches lie within 1 meV of each other. At Γ the level is fourfold, or nearly, so no one linear coefficient describes it.", "Spins at the conduction edge: the band's two branches lie within 1 meV of each other. Near Γ they have no splitting that is linear in k, or one with a coefficient under 0.05 eV Å."]}, "run_times": {"this_property": ["r²SCAN single point, 2 runs (72 atoms): 12 s (16 k-points) and 24 s (60 k-points) on 16 vCPUs (AMD EPYC).", "r²SCAN single point with band energies, 2 runs (72 atoms, 16 k-points): 14 s (bands at 5 k-points) and 38 s (bands at 46 k-points) on 16 vCPUs (AMD EPYC).", "r²SCAN+SOC single point with band energies (72 atoms, 16 k-points, with a search for the band edges over many further k-points): 3.0 min on 16 vCPUs (AMD EPYC).", "Together these used 71 vCPU-minutes."]}}